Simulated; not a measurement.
{"formula": "Fe5Pt6Ga", "space_group": "Immm", "property": "orbital make-up of the electronic states", "method": {"name": "r²SCAN, with Löwdin's projections of the states", "program": "our DFT code", "known_error": "In our tests on 61 crystals, our DFT code and VASP agreed within 0.05 eV on a centre and 1 point on a share nine times in ten, but another choice of orbitals often changes a share by 10 to 60% of itself, and typically moves a centre by 0.1 eV, or by 0.3 for an early metal's d and 0.7 for a metal's p."}, "notes": ["Our DFT code projects the states on free atoms' orbitals, made orthogonal by Löwdin's method, and our own script averages over energy, so counts and shares are approximate.", "A shell's centre is the mean energy of the middle 80% of its filled states, over all its element's atoms, and its marks are the means around their 10% and 90% points. Its count includes its share of the bonds, so a formally empty shell has one too.", "Energies are from the Fermi level, and states are counted down to −12 eV, or −17 for Ga 4s and Ga 4p. A shell may have gaps between its marks, so its centre is a mean and needn't be a level. Weight in a distant band can pull a mark far out, and the centre too.", "Densities of states are of both spins, and are converged to about 5%, except beside narrow peaks and in dips. Those at the Fermi level are averaged over about 0.1 eV, so beside a steep edge they take in its tail.", "The rest of the states lies in shells that aren't named, such as most elements' outer s, or in no orbital, as between the atoms. Most metals' empty p shells aren't projected on, so their neighbours' counts and shares take in part of that weight.", "These states are calculated without spin–orbit coupling, which would split Pt 5d.", "The remaining notes are on the crystal's structure and ground state.", "r²SCAN puts the magnetic metals Cr, Fe and Co too low in energy beside many of their compounds, so one that has been made can seem unstable, most of all where that element is among its competing phases.", "r²SCAN can give a metal moments that are too large, or that the real one lacks, and can choose the wrong order."], "values": {"filled_shells": {"Fe 3d": {"electrons_per_atom": 6.5, "centre_eV": -3.49, "lower_mark_eV": -5.7, "upper_mark_eV": -0.9}, "Pt 5d": {"electrons_per_atom": 9.0, "centre_eV": -3.95, "lower_mark_eV": -6.2, "upper_mark_eV": -1.7}, "Ga 4s": {"electrons_per_atom": 1.3, "centre_eV": -7.7, "lower_mark_eV": -10.3, "upper_mark_eV": -1.7}, "Ga 4p": {"electrons_per_atom": 2.5, "centre_eV": -4.77, "lower_mark_eV": -7.9, "upper_mark_eV": -1.1}}, "states_at_the_fermi_level_per_eV_per_atom": 0.46, "mean_states_per_eV_per_atom_in_ranges_from_the_fermi_level": {"−1.5 to 0 eV": 0.64, "−0.3 to 0 eV": 0.48, "0 to 0.3 eV": 0.44, "0 to 1.5 eV": 0.84}, "shares_at_the_fermi_level_percent": {"Fe 3d": 60, "Pt 5d": 19, "Ga 4p": 3, "Ga 4s": 1, "the rest": 17}, "states_at_the_fermi_level_per_eV_per_atom_of_its_element": {"Fe 3d": 0.67, "Pt 5d": 0.17, "Ga 4s": 0.059, "Ga 4p": 0.18}}, "structure": {"cell": {"a": 3.905, "b": 7.335, "c": 11.771}, "sites": [["Fe", "2a", 0, 0, 0], ["Fe", "4i", 0, 0, 0.3204], ["Fe", "4j", 0.5, 0, 0.1573], ["Pt", "4h", 0, 0.2373, 0.5], ["Pt", "8l", 0, 0.2556, 0.1676], ["Ga", "2d", 0.5, 0, 0.5]], "relaxed_in": "r²SCAN", "starting_structure": "a calculated one from the Alexandria database"}, "ground_state": {"method": "r²SCAN", "program": "our DFT code", "energy_above_hull_meV_per_atom": 8, "magnetic_order": "ferromagnetic"}, "notes_on_the_results": {"notes": ["Within 1.5 eV of the Fermi level the density of states, per eV and atom and averaged over about 0.1 eV, is highest (1.13) at the upper end of that range. Within 1.5 eV of the Fermi level it is lowest (0.43) at +0.10 eV."]}, "run_times": {"this_property": ["Our DFT code, r²SCAN single point with density of states (12 atoms, 10×10×10 k-mesh, 19×19×19 k-mesh for the density of states, spin-polarised): 8.5 min on 16 vCPUs (AMD EPYC)."]}}